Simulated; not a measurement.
{"formula": "LaNi3In2", "space_group": "P-62m", "property": "orbital make-up of the electronic states", "method": {"name": "r²SCAN, with Löwdin's projections of the states", "program": "our DFT code", "known_error": "In our tests on 61 crystals, our DFT code and VASP agreed within 0.05 eV on a centre and 1 point on a share nine times in ten, but another choice of orbitals often changes a share by 10 to 60% of itself, and typically moves a centre by 0.1 eV, or by 0.3 for an early metal's d and 0.7 for a metal's p."}, "notes": ["Our DFT code projects the states on free atoms' orbitals, made orthogonal by Löwdin's method, and our own script averages over energy, so counts and shares are approximate.", "A shell's centre is the mean energy of the middle 80% of its filled states, over all its element's atoms, and its marks are the means around their 10% and 90% points. Its count includes its share of the bonds, so a formally empty shell has one too.", "Energies are from the Fermi level, and states are counted down to −12 eV, or −17 for La 5d, In 5s and In 5p. A shell may have gaps between its marks, so its centre is a mean and needn't be a level. Weight in a distant band can pull a mark far out, and the centre too.", "Densities of states are of both spins, and are converged to about 5%, except beside narrow peaks and in dips. Those at the Fermi level are averaged over about 0.1 eV, so beside a steep edge they take in its tail.", "The rest of the states lies in shells that aren't named, such as most elements' outer s, or in no orbital, as between the atoms. Most metals' empty p shells aren't projected on, so their neighbours' counts and shares take in part of that weight.", "The d shell of La is wide enough to take in part of the neighbours' states, so its weight in the filled states and at the Fermi level can be too high.", "The f shell of La is empty in the free atom, so its count is mixed in from other states, and its weight in the filled states and at the Fermi level depends much on the projection.", "These states are calculated without spin–orbit coupling, which would split In 5p."], "caution": "The crystal's structure or ground state is in some doubt; see the notes after the results.", "structure": {"cell": {"a": 9.35, "c": 4.288}, "sites": [["La", "1a", 0, 0, 0], ["La", "2d", "1/3", "2/3", 0.5], ["Ni", "3g", 0.2996, 0, 0.5], ["Ni", "6j", 0.1666, 0.3541, 0], ["In", "3f", 0.5011, 0, 0], ["In", "3g", 0.728, 0, 0.5]], "relaxed_in": "r²SCAN", "starting_structure": "a calculated one from the Materials Project"}, "values": {"filled_shells": {"La 5d": {"electrons_per_atom": 2.3, "centre_eV": -2.57, "lower_mark_eV": -6.2, "upper_mark_eV": -0.3}, "La 4f": {"electrons_per_atom": 0.2, "centre_eV": -1.71, "lower_mark_eV": -3.7, "upper_mark_eV": -0.3}, "Ni 3d": {"electrons_per_atom": 8.9, "centre_eV": -1.74, "lower_mark_eV": -2.9, "upper_mark_eV": -0.7}, "In 5s": {"electrons_per_atom": 1.1, "centre_eV": -6.26, "lower_mark_eV": -8.3, "upper_mark_eV": -2.7}, "In 5p": {"electrons_per_atom": 2.3, "centre_eV": -2.95, "lower_mark_eV": -6.3, "upper_mark_eV": -0.6}}, "states_at_the_fermi_level_per_eV_per_atom": 0.82, "mean_states_per_eV_per_atom_in_ranges_from_the_fermi_level": {"−1.5 to 0 eV": 1.44, "−0.3 to 0 eV": 0.81, "0 to 0.3 eV": 0.77, "0 to 1.5 eV": 0.57}, "shares_at_the_fermi_level_percent": {"Ni 3d": 52, "In 5p": 20, "La 5d": 17, "In 5s": 3, "La 4f": 2, "the rest": 7}, "states_at_the_fermi_level_per_eV_per_atom_of_its_element": {"La 5d": 0.85, "La 4f": 0.082, "Ni 3d": 0.85, "In 5s": 0.062, "In 5p": 0.5}}, "ground_state": {"method": "r²SCAN", "program": "our DFT code", "energy_above_hull_meV_per_atom": 39, "magnetic_order": "ferromagnetic", "kind_of_order_is_decided_in_this_method": false}, "notes_on_the_results": {"notes": ["Within 1.5 eV of the Fermi level the density of states, per eV and atom and averaged over about 0.1 eV, is highest (2.59) at the lower end of that range. Within 1.5 eV of the Fermi level it is lowest (0.39) at +0.80 eV.", "The remaining notes are on the crystal's structure and ground state.", "The magnetic order is undecided, since the lowest states are too close to rank with confidence. DFT often gives a metal weak moments that the real one lacks, so this one's may not be real."]}, "run_times": {"this_property": ["Our DFT code, r²SCAN single point with density of states (18 atoms, 200 k-points, 960-point k-mesh for the density of states, spin-polarised): 5.5 min on 16 vCPUs (Intel Xeon)."]}}